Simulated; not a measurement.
{"formula": "TiGeTe", "space_group": "P4/nmm", "property": "Bader charges", "method": {"name": "r²SCAN+rVV10, with Bader's analysis of the density", "program": "our DFT code", "known_error": "In our tests on over 100 crystals, our DFT code's and VASP's mean charges of an element differed by 0.01 e in the median, and by about 0.3 e at most, in perchlorates, where our DFT code's match a calculation with all the electrons."}, "notes": ["A Bader charge is not an oxidation state: in a salt it's usually smaller, and in an alloy it also counts how the atoms share the space.", "Our own script averages the atoms' charges, and gives any maximum of the density on a bond between two like atoms of a non-metal or metalloid to those atoms.", "Electrons between the atoms, as in an electride, count as an atom's unless the density has a maximum there.", "The values leave out spin–orbit coupling."], "values": {"mean_charges_e": {"Ti": 1.4, "Ge": -0.56, "Te": -0.85}, "mean_basin_volumes_Å3": {"Ti": 11.0, "Ge": 18.5, "Te": 32.8}}, "structure": {"origin_choice": 2, "cell": {"a": 3.633, "c": 9.433}, "sites": [["Ti", "2c", 0.25, 0.25, 0.2154], ["Ge", "2a", 0.75, 0.25, 0], ["Te", "2c", 0.25, 0.25, 0.6545]], "relaxed_in": "r²SCAN+rVV10", "starting_structure": "a calculated one from the Open Quantum Materials Database"}, "ground_state": {"method": "r²SCAN+rVV10", "program": "our DFT code", "energy_above_hull_meV_per_atom": 0, "magnetic_order": "none"}, "run_times": {"this_property": ["Our DFT code, r²SCAN+rVV10 single point with Bader charges (6 atoms, 726 k-points): 21 s on 4 vCPUs (AMD EPYC)."]}}